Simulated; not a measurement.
{"material": "amorphous SiO₂/largely crystalline HfO₂ with an oxide layer of 75% Pa and 25% Nb", "family": "dipole layers between amorphous silica and largely crystalline hafnia", "design": {"dopant": "Nb", "codopant": "Pa", "share": 75}, "added_cations_1e14_per_cm2": {"Nb": 1.81, "Pa": 5.44}, "method": "Learned potentials made this structure. NEP89 quenched the two films, and PET-MAD relaxed them, and then, with every mass set to 25 u, melted the middle of the stack at 5000 K, held it at 3200 K for 4.5 ps, cooled it to 1400 K in 9 ps and then to 100 K, and relaxed it. r²SCAN at 500 eV (PAW, Γ point, dipole correction) then relaxed it for up to 12 steps, towards 0.12 eV/Å. Atoms tagged 0 stayed where the potentials put them, and those tagged 2 moved as one body. The undoped stacks' and crystalline oxides' values were calculated beforehand in the DFT code, with the same PAW files. A threshold shift is the vacuum step of a blank, which is the same stack with a layer of HfO₂, less this stack's.", "check_against_measurements": "This method missed its check: for six elements, differences between mean shifts were 0.32 V off, where 0.25 was allowed and predicting no change gives 0.44. That supports a large change's direction, and not its size. The other quantities are unchecked. No measured shift was compared for Nb. No measured shift was compared for Pa.", "limits": "There is no silicon channel, gate metal or fixed charge, and the layer was put at the interface by hand. The potentials have no explicit long-range electrostatics. PET-MAD's energies favour large dipoles more than r²SCAN's do, so it probably exaggerates differences between layers. The slab's free faces can set its gap. The melt's height is fixed by an assumed volume for each oxide, which the added thickness mostly repeats.", "note": "This is one small glass. Its step scatters from glass to glass by 0.6 to 1.2 V, depending on the layer, so only the mean of many is a prediction. A state's shares are as the DFT code divides it among the atoms, and another division would give other shares.", "zero_of_the_shifts": "The blank only adds HfO₂ to HfO₂, which should shift nothing, yet its vacuum step lies 0.26 ± 0.05 V from that of the stack with no layer, for an unknown cause. So the zero of these shifts is unsure by about that much, and those from the blank were mostly more negative than the measured ones. This layer's mean shift is negative from the blank and positive from the stack with no layer, so the calculation doesn't show which way it moves a threshold.", "threshold_shift_of_all_cells_V": {"mean": -0.155, "standard_error": 0.06, "cells": 128, "mean_from_the_stack_with_no_layer": 0.11}, "r2SCAN": {"vacuum_step_hafnia_less_silica_eV": -0.546, "slab_gap_eV": 2.097, "highest_filled_state_shares": {"O": 0.96, "Si": 0.0, "Hf": 0.04, "Pa": 0.0, "Nb": 0.0}, "lowest_empty_state_shares": {"O": 0.1, "Si": 0.0, "Hf": 0.0, "Pa": 0.9, "Nb": 0.0}, "threshold_shift_V": -0.947, "largest_force_left_eV_per_angstrom": 0.095, "dopants": {"Nb": {"effective_coordination_number": 4.47, "oxygen_bond_angstrom": 1.892, "share_of_its_oxygens_on_Si": 0.4, "share_of_its_oxygens_on_Hf": 0.3}, "Pa": {"effective_coordination_number": 5.43, "oxygen_bond_angstrom": 2.182, "share_of_its_oxygens_on_Si": 0.31, "share_of_its_oxygens_on_Hf": 0.52}}, "Si_O_Si_bridges": 41, "oxygens_on_one_Si": 14, "O_O_bonds": 0}, "HSE06_on_that_structure": {"vacuum_step_hafnia_less_silica_eV": -0.532, "slab_gap_eV": 3.489}, "structure_from_the_learned_potentials": {"cell_angstrom": [10.5, 10.5, 30.0], "elements": "O Si Si O O Si Si O O Si O O Si O O O O O Si O O O O O O O O O Si O O Si O O O Si Si O O O Si O O O Si O O Si O O Si Si Si O Si O O O O Si O O Si Si Si O Si Si O O O O Hf Hf O Hf Hf O O O Hf Hf O O O O O O O O O O Hf O O O Hf Hf Hf O O O O O O Hf O Hf O O O O O O O O O Hf Hf Hf O O O Hf O O O Hf O O Hf Hf Hf O O Hf O O Hf O O Hf O Hf O O O O O O Pa Pa Pa O O Pa O O O Nb Pa O O O O O O O O O Nb Pa", "tags": "1000101111101001001100001010101011101111000010000101110001101010001001101211121122121222121222211212211122211212112222212111111212112122221111221111111111111111111111111111", "positions_angstrom": [[10.244, 0.088, 10.021], [2.773, 7.508, 6.174], [5.548, 6.995, 6.978], [3.584, 1.217, 7.919], [2.264, 2.453, 10.049], [3.217, 6.475, 8.685], [9.938, 5.222, 10.747], [9.459, 6.712, 14.123], [3.634, 0.23, 10.459], [4.544, 10.342, 11.756], [7.572, 2.569, 9.416], [2.497, 7.604, 7.774], [1.374, 2.83, 11.374], [8.548, 8.969, 6.016], [0.393, 4.509, 6.753], [2.255, 3.455, 12.589], [6.854, 7.806, 7.49], [10.115, 5.268, 9.116], [3.554, 1.576, 9.527], [1.768, 1.625, 14.451], [9.142, 8.653, 8.587], [6.147, 5.694, 6.217], [2.276, 0.732, 5.787], [8.913, 0.657, 7.554], [0.094, 3.766, 11.089], [10.33, 0.14, 5.409], [0.773, 1.442, 11.966], [8.212, 4.478, 7.46], [10.2, 0.297, 11.635], [4.796, 1.503, 5.637], [9.568, 1.977, 17.624], [2.027, 4.667, 6.707], [4.742, 8.745, 11.835], [7.702, 8.844, 11.72], [4.895, 2.358, 9.936], [0.05, 9.358, 9.007], [6.09, 3.336, 9.51], [4.75, 6.231, 12.456], [6.017, 0.519, 11.731], [3.83, 8.169, 14.315], [6.69, 4.342, 6.917], [7.545, 0.778, 5.293], [4.416, 7.71, 6.022], [2.776, 3.269, 6.297], [7.434, 10.376, 11.282], [5.593, 3.934, 8.06], [2.401, 5.958, 5.739], [9.656, 5.201, 7.569], [9.346, 6.672, 6.958], [0.116, 9.569, 12.627], [8.824, 0.057, 6.022], [2.336, 3.157, 14.193], [1.612, 7.346, 10.976], [0.977, 8.417, 9.955], [1.202, 10.078, 6.114], [2.55, 5.073, 8.195], [4.798, 6.534, 8.339], [0.452, 6.324, 11.387], [2.878, 6.653, 10.228], [6.364, 1.635, 6.05], [6.134, 4.516, 10.589], [6.475, 1.238, 7.632], [10.092, 9.502, 16.193], [3.366, 1.736, 6.404], [7.773, 1.135, 8.616], [0.888, 9.844, 7.705], [4.013, 7.628, 12.784], [8.456, 7.984, 7.282], [6.737, 3.186, 5.805], [2.373, 7.86, 12.347], [7.509, 10.473, 9.678], [1.851, 8.677, 5.521], [4.456, 3.763, 20.457], [4.618, 2.132, 24.281], [3.188, 10.139, 15.875], [4.47, 8.644, 20.494], [6.5, 0.007, 18.323], [2.867, 0.984, 24.705], [4.741, 10.258, 19.211], [2.979, 9.887, 21.115], [2.864, 10.05, 23.178], [6.37, 10.048, 23.176], [4.564, 1.757, 16.839], [4.617, 3.385, 22.699], [4.743, 6.061, 16.579], [6.37, 8.675, 24.646], [9.868, 8.674, 24.657], [8.128, 8.637, 22.694], [3.809, 3.45, 14.75], [2.865, 6.236, 24.706], [2.611, 8.957, 18.38], [4.618, 0.66, 22.89], [9.865, 4.794, 23.182], [8.117, 5.913, 22.886], [6.368, 0.983, 24.704], [2.529, 7.414, 20.577], [8.284, 3.808, 20.516], [4.617, 7.383, 24.278], [1.121, 5.913, 20.568], [1.109, 8.637, 22.694], [8.12, 3.387, 22.697], [9.845, 9.885, 21.012], [1.184, 0.476, 19.624], [7.487, 6.816, 19.787], [1.116, 0.664, 22.889], [2.864, 4.796, 23.184], [4.616, 5.91, 22.891], [0.078, 2.168, 15.813], [9.883, 5.301, 16.512], [6.369, 3.425, 24.652], [1.552, 1.693, 17.135], [8.119, 0.664, 22.886], [7.054, 0.923, 16.507], [5.531, 9.351, 16.783], [1.116, 3.386, 22.702], [2.863, 8.676, 24.646], [6.367, 6.235, 24.705], [8.119, 2.13, 24.28], [6.367, 4.797, 23.181], [7.718, 2.747, 17.32], [4.618, 8.635, 22.694], [4.962, 7.426, 18.889], [9.873, 4.869, 21.083], [4.473, 3.98, 16.604], [0.934, 5.45, 18.704], [8.828, 3.129, 15.436], [6.38, 9.257, 20.997], [8.119, 7.383, 24.277], [7.014, 6.846, 13.616], [9.863, 3.423, 24.656], [6.437, 5.97, 18.332], [1.253, 9.034, 20.449], [1.114, 7.384, 24.279], [2.858, 4.783, 21.038], [9.864, 6.231, 24.706], [9.867, 10.045, 23.18], [9.867, 0.98, 24.707], [1.115, 5.911, 22.89], [8.285, 8.389, 20.594], [7.366, 6.502, 16.662], [6.885, 1.824, 18.928], [9.743, 0.652, 19.219], [2.867, 3.425, 24.657], [1.116, 2.13, 24.284], [1.153, 3.907, 15.093], [2.079, 6.748, 16.364], [0.821, 8.723, 15.378], [9.189, 2.131, 20.375], [3.815, 0.31, 13.152], [6.618, 9.881, 14.173], [1.966, 9.873, 14.11], [5.347, 0.448, 15.249], [3.816, 7.935, 16.902], [6.847, 4.238, 13.395], [2.63, 4.059, 17.296], [2.924, 0.816, 18.289], [5.054, 4.441, 18.649], [7.884, 4.365, 18.601], [8.708, 8.77, 15.807], [1.226, 5.234, 16.892], [8.196, 5.302, 15.202], [8.475, 5.523, 11.38], [3.623, 2.186, 19.727], [6.352, 4.366, 21.059], [8.166, 9.714, 19.036], [10.107, 0.342, 15.206], [8.66, 0.719, 11.982], [6.495, 3.958, 16.253], [10.388, 9.771, 17.712], [10.33, 7.504, 20.402], [6.596, 5.491, 12.188], [8.419, 8.479, 13.724]]}, "structure_after_r2SCAN": {"cell_angstrom": [10.5, 10.5, 30.0], "elements": "O Si Si O O Si Si O O Si O O Si O O O O O Si O O O O O O O O O Si O O Si O O O Si Si O O O Si O O O Si O O Si O O Si Si Si O Si O O O O Si O O Si Si Si O Si Si O O O O Hf Hf O Hf Hf O O O Hf Hf O O O O O O O O O O Hf O O O Hf Hf Hf O O O O O O Hf O Hf O O O O O O O O O Hf Hf Hf O O O Hf O O O Hf O O Hf Hf Hf O O Hf O O Hf O O Hf O Hf O O O O O O Pa Pa Pa O O Pa O O O Nb Pa O O O O O O O O O Nb Pa", "tags": "1000101111101001001100001010101011101111000010000101110001101010001001101211121122121222121222211212211122211212112222212111111212112122221111221111111111111111111111111111", "positions_angstrom": [[10.276, 0.086, 10.027], [2.773, 7.508, 6.174], [5.548, 6.995, 6.978], [3.584, 1.217, 7.919], [2.272, 2.348, 10.031], [3.217, 6.475, 8.685], [10.004, 5.182, 10.74], [9.64, 6.571, 13.989], [3.703, 0.138, 10.386], [4.608, 10.197, 11.662], [7.586, 2.563, 9.408], [2.497, 7.604, 7.774], [1.429, 2.76, 11.366], [8.548, 8.969, 6.016], [0.393, 4.509, 6.753], [2.402, 3.352, 12.522], [6.854, 7.806, 7.49], [10.115, 5.268, 9.116], [3.591, 1.526, 9.521], [2.055, 1.474, 14.382], [9.142, 8.653, 8.587], [6.147, 5.694, 6.217], [2.276, 0.732, 5.787], [8.913, 0.657, 7.554], [0.184, 3.742, 11.084], [10.33, 0.14, 5.409], [0.779, 1.414, 12.006], [8.212, 4.478, 7.46], [10.233, 0.252, 11.648], [4.796, 1.503, 5.637], [9.79, 1.524, 17.446], [2.027, 4.667, 6.707], [4.8, 8.592, 11.678], [7.839, 8.746, 11.625], [4.917, 2.325, 9.946], [0.05, 9.358, 9.007], [6.096, 3.317, 9.499], [4.828, 6.112, 12.448], [6.068, 0.386, 11.71], [3.988, 8.045, 14.232], [6.69, 4.342, 6.917], [7.545, 0.778, 5.293], [4.416, 7.71, 6.022], [2.776, 3.269, 6.297], [7.499, 10.278, 11.255], [5.593, 3.934, 8.06], [2.401, 5.958, 5.739], [9.656, 5.201, 7.569], [9.346, 6.672, 6.958], [0.14, 9.484, 12.589], [8.824, 0.057, 6.022], [2.603, 3.002, 14.102], [1.633, 7.342, 10.964], [0.986, 8.402, 9.945], [1.202, 10.078, 6.114], [2.55, 5.073, 8.195], [4.798, 6.534, 8.339], [0.493, 6.305, 11.382], [2.896, 6.639, 10.23], [6.364, 1.635, 6.05], [6.164, 4.502, 10.562], [6.475, 1.238, 7.632], [10.404, 9.178, 16.131], [3.366, 1.736, 6.404], [7.773, 1.135, 8.616], [0.888, 9.844, 7.705], [4.104, 7.517, 12.699], [8.456, 7.984, 7.282], [6.737, 3.186, 5.805], [2.439, 7.832, 12.328], [7.527, 10.457, 9.658], [1.851, 8.677, 5.521], [4.89, 3.419, 20.312], [5.062, 1.775, 24.118], [3.366, 9.932, 15.804], [4.886, 8.34, 20.329], [6.868, -0.302, 18.113], [3.311, 0.627, 24.542], [5.152, 9.94, 19.028], [3.406, 9.557, 20.947], [3.308, 9.693, 23.014], [6.814, 9.691, 23.012], [4.834, 1.546, 16.642], [5.061, 3.028, 22.536], [5.024, 5.818, 16.36], [6.814, 8.318, 24.482], [10.312, 8.318, 24.494], [8.572, 8.28, 22.531], [4.109, 3.262, 14.576], [3.309, 5.88, 24.543], [3.028, 8.685, 18.326], [5.062, 0.304, 22.727], [10.309, 4.438, 23.018], [8.561, 5.556, 22.723], [6.812, 0.626, 24.541], [2.973, 7.061, 20.388], [8.708, 3.529, 20.386], [5.061, 7.026, 24.114], [1.548, 5.57, 20.428], [1.553, 8.28, 22.531], [8.564, 3.03, 22.534], [10.262, 9.545, 20.836], [1.59, 0.171, 19.498], [7.945, 6.476, 19.649], [1.56, 0.307, 22.725], [3.308, 4.439, 23.021], [5.06, 5.553, 22.728], [0.457, 1.949, 15.801], [10.196, 5.23, 16.309], [6.813, 3.068, 24.489], [1.847, 1.609, 17.191], [8.563, 0.307, 22.722], [7.296, 0.704, 16.272], [5.78, 9.17, 16.551], [1.56, 3.029, 22.538], [3.307, 8.319, 24.482], [6.811, 5.878, 24.541], [8.563, 1.774, 24.116], [6.811, 4.44, 23.018], [8.018, 2.448, 17.177], [5.062, 8.278, 22.531], [5.42, 7.158, 18.671], [10.318, 4.526, 20.937], [4.8, 3.746, 16.453], [1.171, 5.003, 18.6], [9.218, 2.967, 15.394], [6.806, 8.905, 20.835], [8.563, 7.026, 24.114], [7.201, 6.7, 13.584], [10.307, 3.066, 24.492], [6.872, 5.646, 18.229], [1.687, 8.682, 20.264], [1.558, 7.027, 24.115], [3.297, 4.431, 20.859], [10.308, 5.874, 24.543], [10.311, 9.688, 23.016], [10.311, 0.623, 24.543], [1.559, 5.554, 22.727], [8.707, 8.081, 20.437], [7.711, 6.274, 16.552], [7.121, 1.518, 18.728], [10.138, 0.316, 19.102], [3.311, 3.069, 24.494], [1.56, 1.773, 24.12], [1.462, 3.747, 15.051], [2.355, 6.633, 16.46], [1.006, 8.353, 15.196], [9.504, 1.812, 20.158], [3.906, 0.12, 13.076], [6.839, 9.653, 14.021], [2.109, 9.69, 14.097], [5.567, 0.249, 15.078], [4.194, 7.653, 16.799], [7.009, 4.087, 13.328], [3.007, 3.944, 17.133], [3.261, 0.521, 18.183], [5.423, 4.16, 18.495], [8.293, 4.036, 18.448], [8.928, 8.71, 15.699], [1.514, 5.05, 16.794], [8.479, 5.071, 15.086], [8.543, 5.443, 11.37], [4.048, 1.849, 19.555], [6.775, 4.071, 20.88], [8.531, 9.441, 18.883], [10.646, 0.069, 15.222], [8.684, 0.656, 11.981], [6.855, 3.774, 16.138], [10.817, 9.358, 17.636], [10.769, 7.167, 20.24], [6.691, 5.384, 12.183], [8.634, 8.303, 13.601]]}, "run_times": ["melt and quench of 2 cells with the learned potential PET-MAD, 64 runs (172 atoms): 2,257 to 5,533 s each on 4 vCPUs (AMD EPYC, Intel Xeon).", "r²SCAN relaxation, 128 runs (172 atoms): 308 to 2,374 s each on 16 vCPUs (AMD EPYC, Intel Xeon).", "HSE06 single point, 4 runs (172 atoms): 555 to 691 s each on 16 vCPUs (AMD EPYC)."]}